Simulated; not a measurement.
{"formula": "Sc3Mg5", "space_group": "Im-3m", "property": "orbital make-up of the electronic states", "method": {"name": "r²SCAN, with Löwdin's projections of the states", "program": "our DFT code", "known_error": "In our tests on 61 crystals, our DFT code and VASP agreed within 0.05 eV on a centre and 1 point on a share nine times in ten, but another choice of orbitals often changes a share by 10 to 60% of itself, and typically moves a centre by 0.1 eV, or by 0.3 for an early metal's d and 0.7 for a metal's p."}, "notes": ["Our DFT code projects the states on free atoms' orbitals, made orthogonal by Löwdin's method, and our own script averages over energy, so counts and shares are approximate.", "A shell's centre is the mean energy of the middle 80% of its filled states, over all its element's atoms, and its marks are the means around their 10% and 90% points. Its count includes its share of the bonds, so a formally empty shell has one too.", "Energies are from the Fermi level, and states are counted down to −17 eV. A shell may have gaps between its marks, so its centre is a mean and needn't be a level. Weight in a distant band can pull a mark far out, and the centre too.", "Densities of states are of both spins, and are converged to about 5%, except beside narrow peaks and in dips. Those at the Fermi level are averaged over about 0.1 eV, so beside a steep edge they take in its tail.", "The rest of the states lies in shells that aren't named, such as most elements' outer s, or in no orbital, as between the atoms. Most metals' empty p shells aren't projected on, so their neighbours' counts and shares take in part of that weight.", "The d shell of Sc is wide enough to take in part of the neighbours' states, so its weight in the filled states and at the Fermi level can be too high."], "structure": {"cell": {"a": 7.176}, "sites": [["Sc", "6b", 0, 0.5, 0.5], ["Mg", "2a", 0, 0, 0], ["Mg", "8c", 0.25, 0.25, 0.25]], "relaxed_in": "r²SCAN", "starting_structure": "a calculated one, made by putting other elements into a structure from the Materials Project or the Crystallography Open Database and relaxing it with the learned potential PET-OMat"}, "values": {"filled_shells": {"Sc 3d": {"electrons_per_atom": 2.1, "centre_eV": -1.0, "lower_mark_eV": -2.7, "upper_mark_eV": -0.2}}, "states_at_the_fermi_level_per_eV_per_atom": 0.67, "mean_states_per_eV_per_atom_in_ranges_from_the_fermi_level": {"−1.5 to 0 eV": 0.7, "−0.3 to 0 eV": 0.52, "0 to 0.3 eV": 1.0, "0 to 1.5 eV": 0.98}, "shares_at_the_fermi_level_percent": {"Sc 3d": 68, "the rest": 32}, "states_at_the_fermi_level_per_eV_per_atom_of_its_element": {"Sc 3d": 1.21}}, "ground_state": {"method": "r²SCAN", "program": "our DFT code", "energy_above_hull_meV_per_atom": 1, "magnetic_order": "none"}, "notes_on_the_results": {"notes": ["Within 1.5 eV of the Fermi level the density of states, per eV and atom and averaged over about 0.1 eV, is highest (2.02) at +1.25 eV. Within 1.5 eV of the Fermi level it is lowest (0.45) at +0.70 eV.", "The remaining notes are on the crystal's structure and ground state.", "The crystal's relaxation began in space group I4/mmm with 8 atoms in the primitive cell, and ended within 0.03 Å of the higher symmetry of space group Im-3m."]}, "run_times": {"this_property": ["Our DFT code, r²SCAN single point with density of states (8 atoms, 7×7×7 k-mesh, 13×13×13 k-mesh for the density of states): 18 s on 16 vCPUs (Intel Xeon)."]}}